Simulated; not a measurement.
{"series": "Rh(EtCp)(cod)* + O* → Rh(cyclo[CH2CH2CHCHCH2CHCHCH])(EtCp)* + OH* (EtCp is ethylcyclopentadienyl, C7H9) (cod is 1,5-cyclooctadiene, C8H12), on the clean faces of conductors", "what_changes": "the face", "about": "These values are gathered from the members' own records, and the series may have further members that aren't given here. A pair of members is compared in the methods that have both. The methods disagree on it if two put it in opposite orders, each by more than any stated margin, and it's otherwise too close to tell if one is within that margin. Signs are counted likewise. A percentage is null where the mean size is within the margin. Agreement between methods doesn't show that they're right.", "quantities": [{"quantity": "the reaction's energy, in eV", "methods_and_checks": ["Plane-wave PAW DFT. rev-vdW-DF2 made the structures and vibrations, from starts that learned potentials proposed, and r²SCAN+rVV10, optB88-vdW and RPBE are single points on those structures. optB88-vdW is close kin to rev-vdW-DF2, so their agreement shows little, and RPBE has no dispersion, so it binds large fragments too weakly. A star marks what is adsorbed. Each fragment is alone in its cell on a clean face, where a film that grows is crowded and rough. Energies are electronic, with no zero-point energy unless they say so. Against 9 binding energies of H, O and small molecules on Ru, Rh and Ir, derived from measurements, the mean absolute error was 0.33 eV (29% of the mean size) in rev-vdW-DF2, 0.49 (43%) in r²SCAN+rVV10, 0.33 (29%) in optB88-vdW and 0.29 (25%) in RPBE. In rev-vdW-DF2, all of them were too strong. RPBE's error is mostly that of NH₃ and two alkanes, which it binds too weakly or not at all. In rev-vdW-DF2, 7 differences between them of over 0.2 eV (0.61 on average) were 25% off, and 100% had the right sign. So rev-vdW-DF2 missed our pass mark (0.2 eV and 25%, with differences under 50% off and 85% right in sign). Trends between faces are barely tested. No measured case had a halogen, a precursor or a large ligand, or was on Mo or a compound. In all 26 whole reactions that were checked against tabulated enthalpies (of metal halides, carbonyls and RuO₄), all four methods put the way from the gaseous precursor to the film too far uphill, by a mean 1.6 to 1.9 eV a molecule (47% to 57% of the mean size). Their spread doesn't show this error, and how it's shared among the steps is unknown."], "members": [{"member": "Rh(100)", "note": "Rh(EtCp)(cod)* is taken as it lands from the gas, with no full bond from its Rh to the slab. A form with one may be much lower, and may be the one in which it lands on another face. Rh(cyclo[CH2CH2CHCHCH2CHCHCH])(EtCp)* is 0.14 eV higher in rev-vdW-DF2 in the lowest pose found with no bond past the usual limit.", "rev-vdW-DF2": -2.02, "r²SCAN+rVV10": -2.32, "optB88-vdW": -1.82, "RPBE": -0.91}, {"member": "Rh(111)", "note": "Rh(EtCp)(cod)* is taken as it lands from the gas, with no full bond from its Rh to the slab. A form with one may be much lower, and may be the one in which it lands on another face. Rh(cyclo[CH2CH2CHCHCH2CHCHCH])(EtCp)* has a ring that lies on the slab, and holds its Rh by only one carbon, so it's well on the way to splitting.", "r²SCAN+rVV10": -1.84, "optB88-vdW": -1.33, "RPBE": 0.04}, {"member": "Rh(211)", "note": "Rh(EtCp)(cod)* has a ring that lies on the slab, and holds its Rh by only one carbon, so it's well on the way to splitting. Rh(cyclo[CH2CH2CHCHCH2CHCHCH])(EtCp)* has a ring that lies on the slab, and holds its Rh by only one carbon, so it's well on the way to splitting.", "rev-vdW-DF2": -1.15, "r²SCAN+rVV10": -1.28, "optB88-vdW": -1.16, "RPBE": -1.0}]}, {"quantity": "the barrier, as the rise from the reactants to the highest of them, the top and the products, in eV", "methods_and_checks": ["Plane-wave PAW DFT. rev-vdW-DF2 made the structures and vibrations, from starts that learned potentials proposed, and r²SCAN+rVV10, optB88-vdW and RPBE are single points on those structures. optB88-vdW is close kin to rev-vdW-DF2, so their agreement shows little, and RPBE has no dispersion, so it binds large fragments too weakly. A star marks what is adsorbed. Each fragment is alone in its cell on a clean face, where a film that grows is crowded and rough. Energies are electronic, with no zero-point energy unless they say so. Against 15 barriers of small molecules on Ru, Rh, Ir and NiAl, derived from measurements (three are those of functionals that match molecular beams, one of them RPBE), the mean absolute error was 0.41 eV (46% of the mean size) in rev-vdW-DF2, 0.50 (55%) in r²SCAN+rVV10, 0.35 (39%) in optB88-vdW and 0.16 (18%) in RPBE. On average rev-vdW-DF2 put the 7 from the gas 0.56 eV (77%) too low, the 5 splittings on the surface 0.29 eV (31%) too low and the 3 recombinations 0.28 eV (22%) too high. In rev-vdW-DF2, 29 differences between them of over 0.2 eV (0.87 on average) were 58% off, and 86% had the right sign. So rev-vdW-DF2 missed our pass mark (0.2 eV and 25%, with differences under 50% off and 85% right in sign). RPBE met it. Trends between faces are barely tested. No measured case had a halogen, a precursor or a large ligand, or was on Mo or a silicide. In all 26 whole reactions that were checked against tabulated enthalpies (of metal halides, carbonyls and RuO₄), all four methods put the way from the gaseous precursor to the film too far uphill, by a mean 1.6 to 1.9 eV a molecule (47% to 57% of the mean size). Their spread doesn't show this error, and how it's shared among the steps is unknown."], "members": [{"member": "Rh(100)", "note": "Rh(EtCp)(cod)* is taken as it lands from the gas, with no full bond from its Rh to the slab. A form with one may be much lower, and may be the one in which it lands on another face. Rh(cyclo[CH2CH2CHCHCH2CHCHCH])(EtCp)* is 0.14 eV higher in rev-vdW-DF2 in the lowest pose found with no bond past the usual limit. ", "r²SCAN+rVV10": 1.58, "RPBE": 1.69}, {"member": "Rh(111)", "note": "Rh(EtCp)(cod)* is taken as it lands from the gas, with no full bond from its Rh to the slab. A form with one may be much lower, and may be the one in which it lands on another face. Rh(cyclo[CH2CH2CHCHCH2CHCHCH])(EtCp)* has a ring that lies on the slab, and holds its Rh by only one carbon, so it's well on the way to splitting.", "rev-vdW-DF2": 1.32, "r²SCAN+rVV10": 1.32, "optB88-vdW": 1.37, "RPBE": 1.79}, {"member": "Rh(211)", "note": "Rh(EtCp)(cod)* has a ring that lies on the slab, and holds its Rh by only one carbon, so it's well on the way to splitting. Rh(cyclo[CH2CH2CHCHCH2CHCHCH])(EtCp)* has a ring that lies on the slab, and holds its Rh by only one carbon, so it's well on the way to splitting.", "rev-vdW-DF2": 1.55, "r²SCAN+rVV10": 1.75, "optB88-vdW": 1.43, "RPBE": 0.84}]}]}